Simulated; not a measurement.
{"formula": "LaBiO4", "space_group": "P2_1/c", "property": "effective masses", "method": {"name": "r²SCAN without spin–orbit coupling or phonons, as the bare bands' conductivity masses, averaged over each edge's carriers at 300 K", "program": "The DFT code and BoltzTraP2 26.3.1", "known_error": "We have no test on bands as narrow as its holes', whose masses depend strongly on the functional, and whose real carriers often hop as small polarons, while in our tests the electrons' masses of 12 semiconductors were 8% off HSE06's."}, "notes": ["A carrier's mass is the harmonic mean over directions.", "The distance to the next band is the least at one k-point, among the states within 0.1 eV of the edge.", "Spin–orbit coupling on its heavy atoms can change the masses markedly.", "Coordinates of k are in the reciprocal axes of the conventional cell.", "The remaining notes are on the crystal's structure and ground state.", "The gap in r²SCAN is typically 20 to 30% too narrow, by our tests."], "values": {"electron_mass_mₑ": 0.64, "electron_masses_by_direction_mₑ": {"along b": 0.58, "at 15° from [101]": 0.6, "at 15° from [10−1]": 0.78}, "electron_density_of_states_mass_mₑ": 0.6, "effective_density_of_conduction_states_at_300_K_per_cm3": 1.2e+19, "conduction_bottom_at": "Γ", "distance_to_the_next_conduction_band_eV": 1.23, "hole_mass_mₑ": 3.5, "hole_masses_by_direction_mₑ": {"at 4° from [101]": 2.3, "along b": 3.1, "at 4° from [10−1]": 11}, "hole_density_of_states_mass_mₑ": 4.7, "effective_density_of_valence_states_at_300_K_per_cm3": 2.6e+20, "valence_top_at": "near k = (0.15, 0, −0.2)", "distance_to_the_next_valence_band_eV": 0.0}, "structure": {"cell": {"a": 7.945, "b": 5.706, "c": 8.001, "beta": 99.07}, "sites": [["La", "4e", 0.1429, 0.2323, 0.3959], ["Bi", "4e", 0.3375, 0.7304, 0.191], ["O", "4e", 0.1169, 0.5146, 0.1681], ["O", "4e", 0.1631, 0.5036, 0.626], ["O", "4e", 0.3283, 0.6259, 0.9365], ["O", "4e", 0.4305, 0.0958, 0.8063]], "relaxed_in": "r²SCAN", "starting_structure": "a calculated one from the Alexandria database"}, "ground_state": {"method": "r²SCAN", "program": "dft", "energy_above_hull_meV_per_atom": 0, "magnetic_order": "none"}, "run_times": {"this_property": ["r²SCAN single point with band energies, 5 runs (24 atoms, 24 k-points): from 10 s (bands at 46 k-points) to 37 s (bands at 243 k-points) on 16 vCPUs (AMD EPYC), summing to 2.1 min.", "r²SCAN single point with band energies (24 atoms, 24 k-points, bands at 1 k-point): 12 s on 4 vCPUs (AMD EPYC).", "BoltzTraP2, band interpolation and Boltzmann transport (24 atoms, 11 bands, 428 irreducible k-points): 10 s on 4 vCPUs (AMD EPYC).", "Together these used 36 vCPU-minutes."]}}